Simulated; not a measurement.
{"formula": "Hf2ZrC3", "space_group": "P-3m1", "property": "relaxed structure and formation energy", "method": {"name": "r²SCAN", "program": "dft", "known_error": "On alloys and other crystals with few anions or none in our tests, it missed measured formation enthalpies by 0.05 eV per atom and volumes by 1.5% on average. Its competing phases and elements may have used any of our builds. Put on one zero, their energies agreed within 0.13 meV per atom in nine of ten, but about one magnetic run in fifty ended in another state."}, "notes": ["A learned potential took the relaxation's first steps, and DFT finished it. No distortion of lower symmetry was looked for, except any that an order of spins or orbitals brings, so the crystal may be unstable against one.", "The values with spin–orbit coupling rest on a further run, with no atom moved. All the others leave it out.", "The hull is built from a list of measured and predicted phases of these elements, in the same method. Most of those were relaxed by a learned potential and then loosely by DFT, which in a few left the potential's cell as it was.", "In our tests the cohesive energies of 22 transition metals missed by 0.4 eV per atom on average, and a compound carries its elements' errors in proportion.", "The states at the Fermi level are averaged over about 0.1 eV.", "A label such as C1 counts that element's sites, in the structure's order.", "The formation energy is relative to hcp Hf, ω-Zr (lower in r²SCAN than its usual form) and graphite.", "Our list of phases has no other structure of this formula, so none was compared."], "structure": {"cell": {"a": 3.298, "c": 8.08}, "sites": [["Hf", "2d", "1/3", "2/3", 0.3346], ["Zr", "1a", 0, 0, 0], ["C", "1b", 0, 0, 0.5], ["C", "2d", "1/3", "2/3", 0.8301]], "relaxed_in": "r²SCAN", "before_relaxation": {"source": "a calculated one from the Open Quantum Materials Database", "space_group": "P-3m1", "cell": {"a": 3.302, "c": 8.083}, "sites": [["Hf", "2d", "1/3", "2/3", 0.3346], ["Zr", "1a", 0, 0, 0], ["C", "1b", 0, 0, 0.5], ["C", "2d", "1/3", "2/3", 0.8296]]}}, "values": {"formation_energy_eV_per_atom": -1.055, "energy_above_hull_meV_per_atom": 3, "cohesive_energy_eV_per_atom": 7.93, "band_gap_eV": 0.0, "states_at_fermi_level_per_eV_per_atom": 0.12, "unenhanced_sommerfeld_coefficient_mJ_per_K2_per_mol_of_atoms": 0.29, "density_g_per_cm3": 10.56, "volume_Å3_per_atom": 12.69, "magnetic_order": "none", "formation_energy_with_spin_orbit_eV_per_atom": -1.056, "band_gap_with_spin_orbit_eV": 0.0, "states_at_fermi_level_with_spin_orbit_per_eV_per_atom": 0.13, "dimensions_of_bonding": 3, "is_polar": false, "nearest_neighbours_Å": {"Hf–C": 2.32, "Zr–C": 2.35}, "neighbours": {"Hf": "6 C (3 at 2.32 and 3 at 2.33 Å), 9 Hf (3 at 3.28 and 6 at 3.30 Å) and 3 Zr at 3.31 Å [HfC₆ octahedron]", "Zr": "6 C at 2.35 Å, 6 Zr at 3.30 Å and 6 Hf at 3.31 Å [ZrC₆ octahedron]", "C1": "6 Hf at 2.33 Å", "C2": "3 Hf at 2.32 Å and 3 Zr at 2.35 Å"}, "lowest_mixture_of_other_formulas": [{"formula": "HfC", "space_group": "Fm-3m", "share_of_atoms": 0.667, "formation_energy_eV_per_atom": -1.086, "structure_is_from": "the Materials Project"}, {"formula": "ZrC", "space_group": "Fm-3m", "share_of_atoms": 0.333, "formation_energy_eV_per_atom": -1.003, "structure_is_from": "the Materials Project"}], "energy_above_that_mixture_meV_per_atom": 3}, "notes_on_the_results": {"notes": ["Through its 6 C, Hf shares edges with 9 Hf and 3 Zr, and corners with 3 Hf (Hf–C–Hf 180°) and 3 Zr. Through its 6 C, Zr shares edges with 6 Hf and 6 Zr, and corners with 6 Hf.", "The relaxed crystal is itself among the listed phases, one from OQMD.", "No lower state came from starting with parallel spins.", "Its electrons could fill whole bands, but these overlap the next by at least 1.43 eV."]}, "run_times": {"relaxation_and_ground_state": ["The learned potential PET-MAD, first guess at the structure, which DFT may not use (6 atoms): 11 s on 4 vCPUs (Intel Xeon).", "r²SCAN single point, 5 runs (6 atoms): from 4 s (540 k-points, light settings) to 9 s (540 k-points, spin-polarised, light settings) on 4 vCPUs, summing to 31 s.", "r²SCAN relaxation (6 atoms, 605 k-points, 5 steps): 8 s on 4 vCPUs (AMD EPYC 9R14).", "r²SCAN single point with band energies (6 atoms, 576 k-points, bands at 323 k-points): 13 s on 4 vCPUs (Intel Xeon 6975P-C).", "r²SCAN single point with density of states (6 atoms, 243 k-points, 1,944-point k-mesh for the density of states): 15 s on 4 vCPUs (Intel Xeon Platinum 8488C).", "r²SCAN+SOC single point with density of states (6 atoms, 243 k-points, 1,944-point k-mesh for the density of states): 17 s on 4 vCPUs (Intel Xeon 6975P-C).", "Together these used 6.3 vCPU-minutes."]}}